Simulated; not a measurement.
{"formula": "FrCdP", "space_group": "P4/nmm", "property": "refractive index and optical absorption", "method": {"name": "r²SCAN+rVV10 by independent particles, moved to HSE06's gap, without excitons, local fields, phonons or spin–orbit coupling", "program": "dft", "known_error": "In our tests on 54 crystals with direct gaps over 1.2 eV, it missed the refractive index measured below the gap by 3% on average, while Abbe numbers were about a quarter too high, and absorption near the edge was often only half the measured."}, "notes": ["Local fields would lower the index and the absorption most for light polarised perpendicular to its layers. In our tests on four layered semiconductors, that index less the one within the layers was 0.2 to 0.6 too high, so a large birefringence may be half the real one, and a small one many times too small or of the wrong sign.", "The onsets share the error of HSE06's gap. In our tests on 150 semiconductors to which it gave 1 to 4 eV, HSE06 missed the measured gap by 0.3 eV on average, and was up to about 1 eV too narrow in ionic ones.", "The remaining notes are on the crystal's structure and ground state.", "Nearly all the compounds of Fr from which the hull is built are copies of like elements' compounds, so a missing competing phase is likelier than usual."], "caution": "Some of these results are doubtful; see the notes after them.", "structure": {"origin_choice": 2, "cell": {"a": 4.531, "c": 8.896}, "sites": [["Fr", "2c", 0.25, 0.25, 0.3511], ["Cd", "2a", 0.75, 0.25, 0], ["P", "2c", 0.25, 0.25, 0.8298]], "relaxed_in": "r²SCAN+rVV10", "starting_structure": "a guess, made by putting other elements into another crystal's structure, with its cell estimated from like compounds, by learned potentials and a fit to DFT's volumes"}, "values": {"refractive_index_at_long_wavelengths": 2.92, "electronic_permittivity": 8.53, "refractive_index_at_589_nm": 3.32, "refractive_index_at_589_nm_by_polarisation": {"across c": 3.35, "along c": 3.25}, "birefringence_at_long_wavelengths": 0.253, "birefringence_at_589_nm": 0.1, "abbe_number": null, "onset_of_direct_absorption_at_1_per_μm_eV": 1.14, "onset_above_band_gap_eV": 0.13, "onset_of_direct_absorption_at_10_per_μm_eV": 2.41, "direct_absorption_at_589_nm_per_μm": 6.3, "efficiency_of_an_ideal_solar_cell_0.5_μm_thick_by_direct_absorption_percent": 27.5}, "ground_state": {"method": "r²SCAN+rVV10", "program": "dft", "energy_above_hull_meV_per_atom": 0, "magnetic_order": "none"}, "notes_on_the_results": {"notes": ["Every transition is moved up by 0.27 eV, which makes the least direct gap 1.04 eV, as in HSE06. The band gap in HSE06 is 1.01 eV, and without phonons nothing is absorbed between the two.", "The transition across r²SCAN+rVV10's least direct gap, at Γ, is forbidden or nearly so: its Kane energy 2|p|²/m is under 0.01 eV. The first transition at that point whose mean Kane energy is 1 eV or more lies 0.07 eV higher.", "Some polarisation reaches 1 per μm at 1.12 eV, and at 1.90 eV all of them do, a spread of 0.77 eV. By axis, it is first reached at 1.12 eV across c and 1.90 eV along c.", "Up to 8 eV, the mean ε₂, smoothed by 0.1 eV, has a peak of 13 at 3.7 eV.", "Light of 589 nm lies above the direct gap, so the index there is the real part of a complex one, which we haven't tested and which can change fast with the wavelength. The mean index rises by 0.2328 from 656 to 486 nm, for an Abbe number of 10.0, which doesn't count, since the crystal absorbs at or near those wavelengths.", "Sunlight (AM1.5G) offers 47.7 mA/cm² above the band gap of 1.01 eV, of which a film 500 nm thick on a mirror, with no reflection at its front, absorbs 41.7. With only the radiative loss of a perfect absorber with that gap, a film's efficiency would be 27.5%.", "Spin–orbit coupling, which is left out, narrows the least direct gap by 0.07 eV, and may move the onsets by as much.", "The remaining notes are on the crystal's structure and ground state.", "At its size, the gap in r²SCAN+rVV10 is typically 20 to 40% too narrow, by our tests, and can be under half the real one."]}, "run_times": {"this_property": ["HSE06 single point (6 atoms, 72 k-points): 11 s on 16 vCPUs (Intel Xeon).", "r²SCAN+rVV10 single point with independent-particle optics, 2 runs (6 atoms, 192 k-points): 15 s (1 k-point for the optics, 11 empty bands) and 89 s (33 empty bands, k·p interpolation between the k-points) on 4 vCPUs (AMD EPYC).", "Together these used 9.9 vCPU-minutes."]}}